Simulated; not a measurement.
{"formula": "Na3Cr2TiTe6", "space_group": "C2/m", "property": "magnetic ground state among collinear orders", "method": {"name": "r²SCAN+rVV10", "program": "dft", "known_error": "On insulators without a U in our tests, it told rightly whether a magnet has a net moment or is an antiferromagnet in 124 of 135, missed measured ordered moments by 0.4 μB on average, and gave an order to 9 of 22 that really have none. Its competing phases and elements may have used any of our builds. Put on one zero, their energies agreed within 0.13 meV per atom in nine of ten, but about one magnetic run in fifty ended in another state."}, "notes": ["The moments are spins alone, and a site's is that within a sphere whose radius is about 0.4 of its atom's shortest bond.", "A label such as Te1 counts that element's sites, in the structure's order.", "The values with spin–orbit coupling rest on a further run, with no atom moved and the spins started along c. All the others leave it out."], "caution": "Some of these results are doubtful; see the notes after them.", "structure": {"cell": {"a": 7.094, "b": 12.139, "c": 7.682, "beta": 107.63}, "sites": [["Na", "2a", 0, 0, 0], ["Na", "4g", 0, 0.3354, 0], ["Cr", "4h", 0, 0.1675, 0.5], ["Ti", "2d", 0, 0.5, 0.5], ["Te", "4i", 0.2274, 0, 0.7067], ["Te", "8j", 0.2403, 0.3304, 0.708]], "relaxed_in": "r²SCAN+rVV10", "starting_structure": "a calculated one from the Alexandria database"}, "values": {"magnetic_order": "ferromagnetic", "kind_of_order_is_decided_in_this_method": false, "net_moment_μB_per_formula_unit": 7.0, "magnetisation_T": 0.26, "site_moments_μB": {"Cr": 3.22, "Ti": 0.93, "Te1": -0.11, "Te2": -0.1}, "with_spin_orbit": {"sizes_of_spin_moments_μB": {"Cr": 3.22, "Ti": 0.94}, "net_spin_moment_μB_per_formula_unit": 7.02}, "without_it_on_the_same_k_points": {"sizes_of_spin_moments_μB": {"Cr": 3.21, "Ti": 0.93}, "net_spin_moment_μB_per_formula_unit": 7.0}, "list_of_orders": [{"order": "spins opposed in none of the Cr–Ti pairs at 4.04 Å, none of the Cr–Cr pairs at 4.07 Å and all at 7.68 Å", "energy_meV_per_magnetic_atom": 0.0}, {"order": "spins opposed in none of the Cr–Ti pairs at 4.04 Å, none of the Cr–Cr pairs at 4.07 Å and half at 7.68 Å", "energy_meV_per_magnetic_atom": 0.0}, {"order": "parallel spins", "energy_meV_per_magnetic_atom": 0}, {"order": "spins opposed in all of the Cr–Ti pairs at 4.04 Å, 2/3 of the Cr–Cr pairs at 4.07 Å and all at 7.68 Å", "energy_meV_per_magnetic_atom": 13.2}, {"order": "Cr opposed to Ti (spins opposed in all of the Cr–Ti pairs at 4.04 Å, none of the Cr–Cr pairs at 4.07 Å and none at 7.68 Å)", "energy_meV_per_magnetic_atom": 27}]}, "ground_state": {"method": "r²SCAN+rVV10", "program": "dft", "energy_above_hull_meV_per_atom": 20}, "notes_on_the_results": {"notes": ["By their coarse meshes of k-points, the list's energies can be several meV off.", "The magnetic order is undecided, since the lowest states are too close to rank with confidence. One of them has opposed spins and no net moment, and the values are for another.", "This is the lowest state found from 20 collinear starts. The list's distances and energies, per Cr or Ti atom, are from rougher runs with fewer k-points, on the structure relaxed from parallel spins. With the full k-points, and relaxed only where that promised a gain, the best other state lies within 0.1 meV per Cr or Ti atom of it. The gap depends on the order: in r²SCAN+rVV10 and on the same k-points, another state, with opposed spins and no net moment, has a gap that is 0.14 eV wider. The list leaves out further states, from +13.4 up.", "Calculated moments can open a gap as narrow as this crystal's in one that is really a metal, as r²SCAN's do in TaSe₂, though a real gap may also be wider."]}}